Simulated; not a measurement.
{"material": "amorphous Hf₉₅Al₅ oxynitride with 48% N", "family": "amorphous high-κ oxides", "design": {"base": "Hf", "second": "Al", "second_percent": 5, "third": null, "third_percent": 0, "fourth": null, "fourth_percent": 0, "nitrogen": 48}, "nominal_atomic_percent": {"Al": 1.93, "Hf": 36.64, "N": 29.49, "O": 31.94}, "method": "One cell of this glass, which learned potentials quenched from the melt and DFT then relaxed. One cell's values scatter about the glass's. Springs kept the hot anions from pairing. So fast a quench leaves more disorder than a real glass has, and the composition may really crystallise or unmix. VASP then calculated the cells in r²SCAN+rVV10 at one k-point, without spin. A cell counts as relaxed if no force is over 0.15 eV/Å. A learned potential proposes how the ions follow a strain or a field, and directions in which it slides are pinned. That can leave one cell's modulus a fifth too high. The moduli are Voigt's averages, an upper bound. Neighbours are counted within 1.32 times the cation's usual distance to its three nearest anions, and their means are over the cations. The mean bond length averages each kind of bond's median. The formation energy is from the elements' crystals and molecules, whose runs had their own cutoff and k-meshes, with no correction. The electrons' responses are plain r²SCAN's. The spectrum is of independent electrons on a finer mesh, with the empty bands raised by HSE06's shift. Tauc's line is fitted where α is 30,000 to 200,000 per cm, and no gap is given where it ends well below the cells' lowest transitions. The index is at 633 nm, from ε∞ in a finite field, with that spectrum's dispersion.", "check_against_measurements": {"summary": "Against measurements on dense films and bulk glasses of oxides and oxynitrides, this method's mean error, and its root-mean-square error in a change, were: density 1% low and 5% (45 cases); Young's modulus 18% low and 21% (29 cases); index 1% high and 3% (34 cases); dielectric constant κ 3% low and 37% (76 cases); Tauc gap 13% low and 23% (31 cases, and 1 with no value). Over amorphous materials of all sorts, they were 1% high and 2% for 50 bond lengths, and 1% high and 13% for 53 coordination numbers. No formation energy or thermal conductivity was compared.", "properties": {"density": {"bar": "met", "least_change_taken_as_resolved": "12%"}, "Young's modulus": {"bar": "missed, with an error in a change of 21% (23% among films), against a bar of 11% and 64% for predicting no change", "least_change_taken_as_resolved": "26%"}, "refractive index": {"bar": "missed, with an error in a change of 4.1% among films, against a bar of 3.5% and 19% for predicting no change", "least_change_taken_as_resolved": "7%"}, "dielectric constant κ": {"bar": "missed, with an error in a change of 37% (45% among films), against a bar of 15% and 90% for predicting no change", "least_change_taken_as_resolved": "57%"}, "Tauc gap": {"bar": "missed, with an error in a change of 23%, against a bar of 9% and 39% for predicting no change", "least_change_taken_as_resolved": "26%"}, "mean bond length": {"bar": "missed, with an error in a change of 2.7% among films, against a bar of 2% and 22% for predicting no change", "least_change_taken_as_resolved": "4%"}, "mean coordination number": {"bar": "missed, with an error in a change of 13% (15% among films), against a bar of 10% and 69% for predicting no change", "least_change_taken_as_resolved": "17%"}}}, "atoms_in_the_cell": {"Al": 2, "Hf": 37, "N": 30, "O": 32}, "density_g_per_cm3": 9.964, "youngs_modulus_gpa": 160.952, "mean_coordination": 5.821, "mean_bond_length_angstrom": 2.128, "formation_energy_ev_per_atom": -2.693, "static_dielectric_constant": 25.132, "refractive_index": 2.473, "tauc_gap_ev": 3.316, "bulk_modulus_gpa": 151.438, "shear_modulus_gpa": 60.835, "electronic_dielectric_constant": 5.746, "hse06_gap_between_levels_at_gamma_ev": 3.599, "failures": [], "structure_from_the_learned_potential": {"cubic_cell_side_angstrom": 10.824, "positions_angstrom": {"Al": [[3.882, 0.66, 4.649], [10.398, 9.401, 2.152]], "Hf": [[9.677, 7.545, 4.808], [4.774, 6.489, 2.945], [0.434, 6.752, 0.034], [9.174, 1.453, 1.173], [6.422, 4.005, 3.37], [10.448, 1.465, 6.751], [4.324, 0.633, 9.677], [6.101, 3.421, 0.392], [3.404, 3.181, 3.079], [1.29, 6.314, 3.197], [0.682, 3.706, 1.307], [1.58, 5.962, 7.679], [1.666, 3.711, 5.673], [6.896, 1.552, 5.22], [6.405, 6.559, 9.22], [9.404, 4.011, 9.6], [1.193, 9.274, 6.33], [5.259, 8.51, 0.699], [3.47, 5.366, 0.315], [5.103, 9.924, 7.079], [9.61, 4.462, 4.774], [9.249, 6.598, 7.789], [4.333, 2.75, 6.862], [2.84, 9.056, 3.447], [0.412, 1.199, 3.515], [1.625, 2.422, 9.34], [0.196, 10.451, 9.797], [8.921, 9.606, 7.352], [8.159, 9.094, 10.523], [7.524, 1.541, 8.305], [2.601, 0.457, 1.347], [4.199, 6.486, 6.022], [5.812, 0.728, 2.164], [8.394, 6.451, 1.728], [6.854, 8.751, 4.069], [6.84, 4.862, 6.353], [2.966, 8.404, 9.19]], "N": [[4.818, 1.735, 0.559], [6.328, 2.935, 7.089], [7.815, 3.442, 4.733], [1.304, 10.258, 2.517], [5.697, 6.229, 7.332], [5.031, 0.806, 6.042], [9.737, 10.248, 0.58], [10.697, 5.628, 8.923], [3.103, 4.763, 6.783], [8.302, 0.688, 6.522], [5.392, 5.167, 4.778], [10.57, 2.469, 10.55], [1.557, 5.575, 1.296], [5.372, 2.292, 3.69], [3.18, 7.036, 4.069], [5.986, 0.13, 8.627], [2.548, 7.713, 7.191], [9.968, 5.915, 3.418], [3.936, 0.062, 2.905], [1.964, 0.612, 10.122], [3.862, 7.135, 1.185], [6.932, 7.376, 0.366], [8.631, 5.898, 5.942], [1.86, 4.367, 3.708], [1.262, 2.518, 7.367], [4.599, 4.503, 1.972], [10.385, 8.025, 6.81], [1.89, 2.157, 2.149], [0.06, 10.462, 7.739], [8.037, 8.099, 8.593]], "O": [[3.778, 9.826, 0.044], [9.309, 2.756, 7.962], [9.619, 0.323, 2.865], [3.745, 2.29, 8.658], [5.487, 8.509, 5.6], [8.672, 10.743, 9.17], [9.433, 7.602, 0.317], [10.697, 2.675, 5.034], [6.866, 10.767, 3.846], [5.313, 4.93, 10.095], [9.82, 5.078, 0.599], [2.947, 9.976, 5.211], [3.013, 2.202, 5.019], [3.404, 10.106, 8.098], [8.209, 8.804, 5.549], [0.457, 0.168, 5.263], [7.919, 5.217, 8.718], [0.804, 8.232, 4.487], [7.33, 2.065, 1.721], [6.929, 6.788, 3.237], [8.951, 8.455, 2.999], [4.934, 8.028, 9.404], [6.675, 10.114, 0.875], [7.318, 4.666, 1.582], [5.143, 8.619, 2.831], [0.639, 7.872, 1.851], [10.095, 2.759, 2.463], [2.425, 6.399, 9.578], [0.399, 5.251, 6.069], [1.03, 8.611, 9.905], [2.301, 3.709, 10.633], [7.656, 2.776, 10.044]]}}, "structure_relaxed_by_dft": {"cubic_cell_side_angstrom": 10.815, "positions_angstrom": {"Al": [[3.957, 0.764, 4.559], [10.395, 9.405, 2.167]], "Hf": [[9.721, 7.526, 4.823], [4.817, 6.486, 2.951], [0.428, 6.758, 0.031], [9.134, 1.482, 1.185], [6.422, 3.927, 3.331], [10.403, 1.463, 6.742], [4.295, 0.609, 9.625], [6.064, 3.42, 0.367], [3.369, 3.229, 3.076], [1.325, 6.336, 3.177], [0.679, 3.71, 1.311], [1.568, 6.007, 7.648], [1.654, 3.708, 5.708], [6.926, 1.537, 5.241], [6.411, 6.556, 9.197], [9.391, 3.981, 9.58], [1.231, 9.302, 6.377], [5.234, 8.498, 0.702], [3.467, 5.395, 0.287], [4.919, 9.918, 6.94], [9.632, 4.437, 4.675], [9.257, 6.552, 7.772], [4.365, 2.782, 6.854], [2.842, 9.067, 3.506], [0.411, 1.2, 3.53], [1.654, 2.449, 9.331], [0.171, 10.505, 9.799], [8.9, 9.564, 7.359], [8.155, 9.076, 10.542], [7.485, 1.486, 8.337], [2.587, 0.441, 1.341], [4.208, 6.454, 6.02], [5.812, 0.711, 2.136], [8.394, 6.41, 1.733], [6.912, 8.751, 4.046], [6.88, 4.839, 6.317], [2.941, 8.419, 9.226]], "N": [[4.828, 1.713, 0.519], [6.362, 2.907, 7.074], [7.818, 3.425, 4.709], [1.299, 10.269, 2.546], [5.751, 6.222, 7.288], [5.032, 0.863, 6.008], [9.721, 10.261, 0.603], [10.689, 5.582, 8.917], [3.083, 4.768, 6.82], [8.287, 0.663, 6.537], [5.371, 5.115, 4.763], [10.553, 2.422, 10.566], [1.555, 5.578, 1.28], [5.307, 2.246, 3.679], [3.214, 7.047, 4.081], [5.91, 0.059, 8.523], [2.611, 7.726, 7.178], [9.974, 5.945, 3.369], [3.945, 0.01, 2.869], [1.963, 0.625, 10.118], [3.828, 7.142, 1.228], [6.917, 7.366, 0.378], [8.678, 5.852, 5.897], [1.791, 4.368, 3.699], [1.171, 2.574, 7.393], [4.601, 4.496, 1.938], [10.422, 7.999, 6.837], [1.888, 2.15, 2.153], [0.034, 10.456, 7.742], [8.052, 8.062, 8.614]], "O": [[3.758, 9.799, 0.008], [9.253, 2.713, 7.974], [9.602, 0.349, 2.878], [3.715, 2.291, 8.627], [5.507, 8.5, 5.572], [8.632, 10.708, 9.183], [9.429, 7.606, 0.377], [10.689, 2.664, 5.039], [6.867, 10.761, 3.842], [5.296, 4.917, 10.058], [9.814, 5.057, 0.584], [3.044, 10.01, 5.266], [3.027, 2.268, 5.024], [3.279, 10.114, 8.09], [8.241, 8.761, 5.564], [0.508, 0.178, 5.282], [7.909, 5.182, 8.697], [0.855, 8.247, 4.504], [7.286, 2.119, 1.802], [6.966, 6.759, 3.269], [8.956, 8.48, 3.03], [4.881, 7.929, 9.441], [6.662, 10.112, 0.852], [7.299, 4.666, 1.562], [5.21, 8.585, 2.822], [0.671, 7.891, 1.855], [10.072, 2.787, 2.483], [2.365, 6.428, 9.577], [0.418, 5.295, 6.015], [0.993, 8.645, 9.913], [2.307, 3.734, 10.641], [7.663, 2.723, 10.084]]}}, "run_times": ["melt and quench on the learned potential PET-MAD-S 1.6 (with VASP's single points, to correct its pressure), 6 runs (96 to 104 atoms): 6,501 to 12,705 s each on 4 vCPUs (AMD EPYC).", "r²SCAN+rVV10 relaxation in VASP, 6 runs (96 to 104 atoms): 348 to 1,387 s each on 16 vCPUs (AMD EPYC, Intel Xeon).", "r²SCAN response to a field in VASP, 4 runs (96 to 101 atoms): 888 to 7,275 s each on 16 vCPUs (AMD EPYC, Intel Xeon).", "r²SCAN+rVV10 force constants in VASP, 4 runs (96 to 101 atoms): 873 to 3,834 s each on 16 vCPUs (AMD EPYC).", "r²SCAN+rVV10 elastic constants in VASP, 6 runs (96 to 104 atoms): 841 to 2,433 s each on 16 vCPUs (AMD EPYC, Intel Xeon).", "HSE06 levels in VASP, 4 runs (96 to 101 atoms): 178 to 362 s each on 16 vCPUs (AMD EPYC, Intel Xeon).", "r²SCAN optical spectrum in VASP, 4 runs (96 to 101 atoms): 485 to 1,380 s each on 16 vCPUs (AMD EPYC, Intel Xeon)."]}